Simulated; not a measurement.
{"formula": "NiRhAl2", "space_group": "P4/mmm", "property": "orbital make-up of the electronic states", "method": {"name": "r²SCAN, with Löwdin's projections of the states", "program": "our DFT code", "known_error": "In our tests on 61 crystals, our DFT code and VASP agreed within 0.05 eV on a centre and 1 point on a share nine times in ten, but another choice of orbitals often changes a share by 10 to 60% of itself, and typically moves a centre by 0.1 eV, or by 0.3 for an early metal's d and 0.7 for a metal's p."}, "notes": ["Our DFT code projects the states on free atoms' orbitals, made orthogonal by Löwdin's method, and our own script averages over energy, so counts and shares are approximate.", "A shell's centre is the mean energy of the middle 80% of its filled states, over all its element's atoms, and its marks are the means around their 10% and 90% points. Its count includes its share of the bonds, so a formally empty shell has one too.", "Energies are from the Fermi level, and states are counted down to −12 eV, or −17 for Al 3p. A shell may have gaps between its marks, so its centre is a mean and needn't be a level. Weight in a distant band can pull a mark far out, and the centre too.", "Densities of states are of both spins, and are converged to about 5%, except beside narrow peaks and in dips. Those at the Fermi level are averaged over about 0.1 eV, so beside a steep edge they take in its tail.", "The rest of the states lies in shells that aren't named, such as most elements' outer s, or in no orbital, as between the atoms. Most metals' empty p shells aren't projected on, so their neighbours' counts and shares take in part of that weight."], "values": {"filled_shells": {"Ni 3d": {"electrons_per_atom": 9.0, "centre_eV": -2.45, "lower_mark_eV": -4.1, "upper_mark_eV": -1.2}, "Rh 4d": {"electrons_per_atom": 8.5, "centre_eV": -3.46, "lower_mark_eV": -5.9, "upper_mark_eV": -1.7}, "Al 3p": {"electrons_per_atom": 2.2, "centre_eV": -4.64, "lower_mark_eV": -8.3, "upper_mark_eV": -1.4}}, "states_at_the_fermi_level_per_eV_per_atom": 0.39, "mean_states_per_eV_per_atom_in_ranges_from_the_fermi_level": {"−1.5 to 0 eV": 0.35, "−0.3 to 0 eV": 0.43, "0 to 0.3 eV": 0.4, "0 to 1.5 eV": 0.34}, "shares_at_the_fermi_level_percent": {"Ni 3d": 36, "Al 3p": 28, "Rh 4d": 25, "the rest": 11}, "states_at_the_fermi_level_per_eV_per_atom_of_its_element": {"Ni 3d": 0.56, "Rh 4d": 0.39, "Al 3p": 0.21}}, "structure": {"cell": {"a": 2.939, "c": 5.796}, "sites": [["Ni", "1a", 0, 0, 0], ["Rh", "1b", 0, 0, 0.5], ["Al", "2h", 0.5, 0.5, 0.2391]], "relaxed_in": "r²SCAN", "starting_structure": "a calculated one, made by putting other elements into a structure from the Materials Project or the Crystallography Open Database and relaxing it with the learned potential PET-OMat"}, "ground_state": {"method": "r²SCAN", "program": "our DFT code", "energy_above_hull_meV_per_atom": 24, "magnetic_order": "none"}, "notes_on_the_results": {"notes": ["Within 1.5 eV of the Fermi level the density of states, per eV and atom and averaged over about 0.1 eV, is highest (0.48) at the lower end of that range. Within 1.5 eV of the Fermi level it is lowest (0.22) at the upper end of that range."]}, "run_times": {"this_property": ["Our DFT code, r²SCAN single point with density of states (4 atoms, 864 k-points, 5,808-point k-mesh for the density of states): 17 s on 4 vCPUs (AMD EPYC)."]}}